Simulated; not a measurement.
{"material": "AlN with Be on 4.17% of the cation sites and Ti on 4.17% of the cation sites, stress-free", "wanted": "its permittivity, stiffness and piezoelectric constants", "series": ["AlN with 2 X on cation sites and 2 Ti on cation sites, in a cell of 48 formula units, stress-free: the element X changes", "AlN with 2 Be on cation sites and 2 X on cation sites, in a cell of 48 formula units, stress-free: the element X changes", "AlN with n Be on cation sites and n Ti on cation sites, in a cell of 48 formula units, stress-free: the number n changes"], "method": "Plane-wave PAW DFT in our DFT code, at 0 K, in a neutral periodic cell of 48 formula units, Al44Be2Ti2N48, with a smooth cutoff centred at 570 eV (510 in HSE06). Structures were searched with the learned potential PET-MAD, and relaxed on the forces of r²SCAN+rVV10. The cations are in one fixed quasi-random arrangement. The cell's a and c are relaxed, and it keeps its hexagonal shape. Values in r²SCAN, PBEsol, LDA and HSE06 are each relaxed again in that functional, on its own lattice. Gaps are between the last filled and the first empty level on four k-points that include Γ, after a search for lower electronic states. Optical permittivities and Born charges are by perturbation theory, on k-points that our DFT code refines. The ions' harmonic response, the stiffness and the Berry phases are by finite differences on the k-point (¼, ¼, ¼), and in HSE06 on those four points.", "definitions": "Permittivities are relative and at fixed strain, stiffnesses are at fixed field, and piezoelectric constants are the proper ones. All are those of one domain, with no part from moving walls, hopping defects or a change of phase. Axis 3 is c, from a cation to the anion that it bonds along c, and the tensors are averaged about it. d33f = e33/C33 and e31f = e31 − e33·C13/C33 are a clamped film's, kt² = e33²/(e33² + ε₀·ε33·C33), and the sound speed is the longitudinal one at open circuit. The effective polar frequency is that at which one vibration with all the Born charges' strength would give the ions' part of the permittivity. The shifts are means along axis 3, for a field or a strain along it, and linearity is tested only there. Coordinations are Hoppe's effective ones.", "known_errors": ["Mean errors of r²SCAN+rVV10 against measurements at room temperature, with marks that were set beforehand: undoped wurtzites' stiffness, 5% on 15 values (mark 10%); undoped wurtzites' piezoelectric constants, 17% on 6 values (mark 20%); undoped wurtzites' static permittivity, 8% on 5 values (mark 15%); AlScN's stiffness, 5% on 14 values (mark 10%) and 8% on 6 changes with doping (mark 50%); AlScN's piezoelectric constants e, 10% on 11 values (mark 20%) and 22% on 2 changes with doping (mark 50%); AlScN's piezoelectric constants d, 13% on 7 values (mark 30%); d33 in wurtzite alloys other than AlScN, 57% on 4 values (mark 30%), which misses; their gain in d33, 37% on 6 changes with doping (mark 50%); AlN alloys' coupling, 36% on 7 values (mark 30%) and 65% on 2 changes with doping (mark 50%), which misses; AlN alloys' sound speed, 6% on 5 values (mark 7%) and 20% on 3 changes with doping (mark 50%); AlN alloys' static permittivity, 19% on 8 values (mark 20%); wurtzites' optical permittivity, 12% on 11 values (mark 10%) and 37% on 5 changes with doping (mark 50%), which misses.", "For AlN and its alloys alone, the sizes were off by these amounts: static permittivity −35 to +15% (9 values); constants e −13 to +24% (14 values); constants d −22 to +28% (9 values); coupling −4 to +94% (7 values); stiffness −16 to +14% (19 values); optical permittivity −6 to −3% (3 values).", "Most alloys' measured values are films' or resonators', and laboratories differ by up to about half, so that error may not all be the method's. Strained films, GaN's piezoelectric constants and hosts other than AlN, GaN and ZnO weren't checked against measurements.", "Against denser k-meshes, in three alloys, the semilocal permittivities, stiffnesses and e33 moved by 0.2% at most, and the shears' e by under 2%.", "In 8 polar cells VASP, along our DFT code's patterns of shifts, differed on average by 12.6% in the ions' part of ε33, 1.2% in e33 and 0.3% in C33.", "In 12 nitride alloys, the standard deviation between two or three quasi-random arrangements was 0 to 8% in e33, 1 to 12% in d33f and 0 to 5% in ε33."], "phases": {"wurtzite": {"static_permittivity_33": {"r²SCAN+rVV10": 9.98, "r²SCAN": 10.01, "PBEsol": 10.68, "LDA": 10.4, "HSE06": 9.96}, "static_permittivity_11": {"r²SCAN+rVV10": 8.26, "r²SCAN": 8.29, "PBEsol": 8.78, "LDA": 8.57, "HSE06": 8.22}, "optical_permittivity_33": {"r²SCAN+rVV10": 4.62, "r²SCAN": 4.6, "PBEsol": 5.04, "LDA": 4.95, "HSE06": 4.5}, "optical_permittivity_11": {"r²SCAN+rVV10": 4.38, "r²SCAN": 4.36, "PBEsol": 4.75, "LDA": 4.66, "HSE06": 4.29}, "e33_C_per_m2": {"r²SCAN+rVV10": 1.56, "r²SCAN": 1.5, "PBEsol": 1.65, "LDA": 1.72, "HSE06": 1.57}, "e31_C_per_m2": {"r²SCAN+rVV10": -0.54, "r²SCAN": -0.51, "PBEsol": -0.59, "LDA": -0.62, "HSE06": -0.54}, "e15_C_per_m2": {"r²SCAN+rVV10": -0.26, "r²SCAN": -0.24, "PBEsol": -0.29, "LDA": -0.31, "HSE06": -0.26}, "d33_pm_per_V": {"r²SCAN+rVV10": 5.7, "r²SCAN": 5.4, "PBEsol": 6.7, "LDA": 6.8, "HSE06": 5.8}, "d31_pm_per_V": {"r²SCAN+rVV10": -2.2, "r²SCAN": -2.1, "PBEsol": -2.7, "LDA": -2.7, "HSE06": -2.2}, "d15_pm_per_V": {"r²SCAN+rVV10": -2.2, "r²SCAN": -2.0, "PBEsol": -2.7, "LDA": -2.8, "HSE06": -2.2}, "d33f_pm_per_V": {"r²SCAN+rVV10": 4.3, "r²SCAN": 4.16, "PBEsol": 4.96, "LDA": 4.95, "HSE06": 4.38}, "e31f_C_per_m2": {"r²SCAN+rVV10": -1.02, "r²SCAN": -0.97, "PBEsol": -1.14, "LDA": -1.2, "HSE06": -1.03}, "thickness_coupling_kt2_percent": {"r²SCAN+rVV10": 7.0, "r²SCAN": 6.6, "PBEsol": 8.0, "LDA": 8.5, "HSE06": 7.2}, "C33_GPa": {"r²SCAN+rVV10": 362, "r²SCAN": 362, "PBEsol": 333, "LDA": 347, "HSE06": 359}, "C11_GPa": {"r²SCAN+rVV10": 395, "r²SCAN": 393, "PBEsol": 366, "LDA": 384, "HSE06": 394}, "C12_GPa": {"r²SCAN+rVV10": 140, "r²SCAN": 138, "PBEsol": 137, "LDA": 144, "HSE06": 141}, "C13_GPa": {"r²SCAN+rVV10": 112, "r²SCAN": 110, "PBEsol": 111, "LDA": 118, "HSE06": 114}, "C44_GPa": {"r²SCAN+rVV10": 119, "r²SCAN": 120, "PBEsol": 108, "LDA": 113, "HSE06": 120}, "sound_speed_along_c_km_per_s": {"r²SCAN+rVV10": 10.86, "r²SCAN": 10.85, "PBEsol": 10.5, "LDA": 10.63, "HSE06": 10.83}, "gap_eV": {"r²SCAN+rVV10": 3.34, "r²SCAN": 3.34, "PBEsol": 2.94, "LDA": 2.94, "HSE06": 4.48}, "lattice_constants_A": {"r²SCAN+rVV10": [3.104, 4.955], "r²SCAN": [3.108, 4.962], "PBEsol": [3.113, 4.962], "LDA": [3.088, 4.923], "HSE06": [3.105, 4.95]}, "what_explains_them_in_r²SCAN+rVV10": {"c_over_a": 1.596, "mean_u": 0.3822, "least_and_most_buckling_of_a_column_A": [0.55, 0.63], "volume_per_cation_site_A3": 20.68, "density_g_per_cm3": 3.301, "by_element": {"Al": {"coordination": 4.0, "bond_A": 1.888, "bader_charge_e": 2.5, "born_charge_11_33_e": [2.56, 2.72], "shift_against_N_pm_per_MV_per_cm": 0.22, "shift_against_N_pm_per_percent_of_strain": 0.96}, "Be": {"coordination": 3.9, "bond_A": 1.826, "bader_charge_e": 1.73, "born_charge_11_33_e": [1.82, 1.89], "shift_against_N_pm_per_MV_per_cm": 0.27, "shift_against_N_pm_per_percent_of_strain": 0.16}, "Ti": {"coordination": 4.0, "bond_A": 1.916, "bader_charge_e": 2.05, "born_charge_11_33_e": [3.15, 3.71], "shift_against_N_pm_per_MV_per_cm": 0.25, "shift_against_N_pm_per_percent_of_strain": 1.58}, "N": {"coordination": 4.0, "bond_A": 1.887, "bader_charge_e": -2.45, "born_charge_11_33_e": [-2.55, -2.73]}}, "effective_polar_frequency_11_33_per_cm": [663, 603], "ions'_part_of_the_permittivity_33": {"linear": 5.36, "between fields of ±1 MV/cm": 5.35}, "with_the_ions_clamped": {"e33_C_per_m2": -0.49, "C33_GPa": 464}, "ions'_part_of_e33_C_per_m2": {"linear": 2.04, "between strains of ±0.5%": 2.04}}}}, "changes": {"from": "AlN, stress-free", "the wurtzite phase's static permittivity along c": {"r²SCAN+rVV10": 0.83, "r²SCAN": 0.84, "PBEsol": 0.89, "LDA": 0.87, "HSE06": 0.81, "methods_agree_on_the_sign": "yes"}, "the wurtzite phase's e33, in C/m²": {"r²SCAN+rVV10": 0.05, "r²SCAN": 0.04, "PBEsol": 0.06, "LDA": 0.08, "HSE06": 0.04, "methods_agree_on_the_sign": "yes"}, "the wurtzite phase's d33 with its plane clamped, in pm/V": {"r²SCAN+rVV10": 0.38, "r²SCAN": 0.35, "PBEsol": 0.48, "LDA": 0.52, "HSE06": 0.36, "methods_agree_on_the_sign": "yes"}, "the wurtzite phase's thickness coupling kt², in %": {"r²SCAN+rVV10": 0.2, "r²SCAN": 0.2, "PBEsol": 0.4, "LDA": 0.6, "HSE06": 0.1, "methods_agree_on_the_sign": "too close to tell"}, "the wurtzite phase's C33, in GPa": {"r²SCAN+rVV10": -22, "r²SCAN": -22, "PBEsol": -21, "LDA": -24, "HSE06": -22, "methods_agree_on_the_sign": "yes"}}, "r²SCAN+rVV10_structure_of_the_wurtzite_phase": {"cell_A": [[9.313, 0.0, 0.0], [0.0, 10.754, 0.0], [0.0, 0.0, 9.911]], "fractional_positions": {"Al": "0.0011 0.9999 0.9995; 0.1678 0.2488 0.9993; 0.0007 0.1663 0.2501; 0.1664 0.4149 0.2471; 0.0035 0.0000 0.5005; 0.1686 0.2430 0.5011; 0.9999 0.1663 0.7502; 0.1667 0.4146 0.7509; 0.0000 0.4998 0.9995; 0.1665 0.7516 0.9991; 0.0035 0.6664 0.2515; 0.1691 0.9189 0.2547; 0.9980 0.5004 0.5023; 0.1665 0.7561 0.5016; 0.0003 0.6667 0.7501; 0.1698 0.9193 0.7464; 0.3329 0.0009 0.9980; 0.4989 0.2506 0.9952; 0.3336 0.1644 0.2541; 0.4982 0.4123 0.2464; 0.4986 0.2448 0.5050; 0.3357 0.1673 0.7463; 0.3356 0.4984 0.9958; 0.4986 0.7523 0.9956; 0.3302 0.6665 0.2477; 0.4967 0.9223 0.2553; 0.4977 0.7573 0.5022; 0.3340 0.6668 0.7506; 0.4974 0.9202 0.7461; 0.6658 0.0005 0.9994; 0.8333 0.2493 0.9997; 0.6658 0.1668 0.2499; 0.8354 0.4143 0.2508; 0.6635 0.0009 0.5007; 0.8334 0.2489 0.5010; 0.6646 0.1696 0.7499; 0.8305 0.4161 0.7502; 0.6642 0.4972 0.9919; 0.8344 0.7510 0.9963; 0.8340 0.9207 0.2517; 0.6666 0.4964 0.5069; 0.8351 0.7520 0.5020; 0.6644 0.6639 0.7505; 0.8324 0.9180 0.7497", "Be": "0.3330 0.0016 0.5047; 0.5061 0.4113 0.7547", "Ti": "0.3350 0.4981 0.5018; 0.6659 0.6664 0.2462", "N": "0.0010 0.9999 0.1912; 0.1673 0.2493 0.1912; 0.9993 0.1665 0.4407; 0.1641 0.4142 0.4406; 0.9994 0.9999 0.6914; 0.1657 0.2499 0.6911; 0.0001 0.1666 0.9416; 0.1665 0.4166 0.9418; 0.0000 0.5004 0.1918; 0.1666 0.7512 0.1912; 0.0008 0.6671 0.4421; 0.1713 0.9199 0.4438; 0.9996 0.4997 0.6922; 0.1671 0.7497 0.6918; 0.0001 0.6666 0.9416; 0.1667 0.9167 0.9393; 0.3327 0.0003 0.1885; 0.4991 0.2483 0.1888; 0.3342 0.1623 0.4435; 0.5035 0.4135 0.4378; 0.3335 0.0017 0.6863; 0.5007 0.2561 0.6939; 0.3327 0.1665 0.9390; 0.4993 0.4161 0.9361; 0.3336 0.4999 0.1912; 0.4966 0.7527 0.1903; 0.3335 0.6690 0.4403; 0.4959 0.9202 0.4436; 0.3353 0.4987 0.6917; 0.5000 0.7503 0.6919; 0.3330 0.6666 0.9416; 0.4998 0.9174 0.9392; 0.6661 0.9996 0.1913; 0.8336 0.2495 0.1913; 0.6671 0.1672 0.4408; 0.8328 0.4170 0.4416; 0.6668 0.0016 0.6915; 0.8338 0.2501 0.6914; 0.6671 0.1667 0.9414; 0.8340 0.4164 0.9417; 0.6665 0.4966 0.1885; 0.8365 0.7516 0.1907; 0.6654 0.6661 0.4410; 0.8331 0.9170 0.4419; 0.6619 0.4975 0.6951; 0.8319 0.7493 0.6923; 0.6663 0.6670 0.9443; 0.8332 0.9170 0.9415"}}, "run_times": ["one phase's search with PET-MAD, and its r²SCAN+rVV10 relaxations in our DFT code, 2 runs (96 atoms): 60 to 91 s each on 8 vCPUs (AMD EPYC).", "r²SCAN+rVV10 relaxations and responses to fields and strains, for 1 phase, in our DFT code (96 atoms): 696 s on 16 vCPUs (AMD EPYC).", "the phases relaxed again in r²SCAN, in our DFT code, with steps from PET-MAD (96 atoms): 118 s on 8 vCPUs (Intel Xeon).", "r²SCAN relaxations and responses to fields and strains, for 1 phase, in our DFT code (96 atoms): 469 s on 16 vCPUs (AMD EPYC).", "the phases relaxed again in PBEsol, in our DFT code, with steps from PET-MAD (96 atoms): 34 s on 8 vCPUs (Intel Xeon).", "PBEsol relaxations and responses to fields and strains, for 1 phase, in our DFT code (96 atoms): 584 s on 16 vCPUs (AMD EPYC).", "the phases relaxed again in LDA, in our DFT code, with steps from PET-MAD (96 atoms): 65 s on 8 vCPUs (Intel Xeon).", "LDA relaxations and responses to fields and strains, for 1 phase, in our DFT code (96 atoms): 403 s on 16 vCPUs (AMD EPYC).", "HSE06 relaxations and responses to fields and strains, for 1 phase, in our DFT code (96 atoms): 7,067 s on 16 vCPUs (Intel Xeon)."]}